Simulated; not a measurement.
{"formula": "CuPdOSe", "space_group": "P4/nmm", "property": "surface energy and work function", "of": {"face": "(1 1 0)", "termination": "half a plane of Pd, with CuOSe at 1.53 Å beneath it as cut"}, "method": {"name": "r²SCAN on a slab", "program": "dft", "known_error": "In our r²SCAN tests, work functions were 0.2 eV too low on average and up to 0.7 (37 faces of 16 crystals), and five elements' mean surface energies within 21% of measurement; compounds' are untested."}, "notes": ["The surface stress is rough: in our test on one face of a metal, it went from 0.8 to 1.9 N/m with the mesh and the thickness.", "The cut leaves half of one plane on each side, and a face that ends in a whole plane can have very different values.", "The cut breaks 9.9 Cu–Pd (2.64 Å), 9.9 Pd–Pd (3.06 Å) and 9.9 Pd–Se (2.64 Å) bonds per nm², for the two new faces together.", "The slab is bare and stoichiometric. A learned potential (PET-OMat) chose its cut and starting positions, from which r²SCAN relaxed it, with its middle held. A reconstruction may have been missed, and no other thickness was tried."], "caution": "Some of these results are doubtful; see the notes after them.", "structure": {"origin_choice": 2, "cell": {"a": 4.325, "c": 6.58}, "sites": [["Cu", "2c", 0.25, 0.25, 0.2305], ["Pd", "2a", 0.75, 0.25, 0], ["O", "2c", 0.25, 0.25, 0.5105], ["Se", "2c", 0.25, 0.25, 0.7688]], "relaxed_in": "r²SCAN", "starting_structure": "a calculated one from the Open Quantum Materials Database", "slab": {"atoms": 64, "thickness_A": 12.2, "surface_cell": {"a": 6.12, "b": 13.16, "gamma": 90.0}}}, "values": {"surface_energy_J_per_m2": null, "work_function_eV": 4.8, "tensile_surface_stress_averaged_over_directions_N_per_m": 0.5, "outer_atoms_move_out_from_slab_middle_A": {"Pd": -0.83}}, "ground_state": {"method": "r²SCAN", "program": "dft", "energy_above_hull_meV_per_atom": 476, "magnetic_order": "none"}, "notes_on_the_results": {"notes": ["Relaxed in a learned potential, the crystal would itself distort in this face's cell. That may have lowered the surface energy by up to 0.15 J/m², so it isn't given as a value. The slab's free planes may have distorted too, so its other values are less sure.", "Relaxing moves Cu atoms by up to 1.4 Å, so the values are of a face that has rearranged, and may no longer end as it was cut.", "The atoms of so soft a crystal can stay where the learned potential left them, with forces under the limit, so the outer atoms' moves are unsure.", "Another cut of this face, which the learned potential puts about as low or lower, wasn't calculated to the end or failed a check."]}, "run_times": {"this_property": ["The learned potential PET-OMat, first guess at the structure, which DFT may not use (8 atoms): 11 s on 4 vCPUs (AMD EPYC).", "The learned potential PET-OMat, screening and relaxations of candidate slabs, 3 runs (at most 112 atoms): from 2.1 min (1 face) to 7.3 min (12 faces) on 16 vCPUs, summing to 14 min.", "r²SCAN relaxation in a fixed cell, 5 runs (cell with vacuum): from 61 s (64 atoms, 18 k-points, 6 steps) to 3.7 min (48 atoms, 25 k-points, 13 steps) on 16 vCPUs, summing to 9.9 min.", "r²SCAN single point, 6 runs: from 40 s (16 atoms, 990 k-points) to 3.2 min (48 atoms, 49 k-points, cell with vacuum) on 16 vCPUs, summing to 8.1 min.", "r²SCAN single point, 3 runs (8 atoms): from 25 s (1,755 k-points) to 74 s (1,715 k-points) on 4 vCPUs (AMD EPYC), summing to 2.4 min.", "Together these used 8.7 vCPU-hours.", "These runs were for 5 cuts of its faces together."]}}